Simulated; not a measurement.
{"formula": "CaTe3O8", "space_group": "C2/c", "property": "point defect", "of": {"defect": "Ca vacancy"}, "method": {"name": "r²SCAN supercell at one k-point, searched from several starting structures in PBEsol, corrected for its size, and set against HSE06's band edges", "program": "VASP 6.6.1, with our DFT code for the band edges and the permittivity, and pydefect 0.10.1 for the correction", "known_error": "This sort of defect wasn't checked systematically, but donors' levels deeper than 0.1 eV were 0.4 eV from measured ones on average, and anion vacancies' 0.6 eV; formation energies were 0.5 eV off for Schottky and Frenkel pairs, nearly all in halides, and a like calculation of neutral oxygen vacancies was 0.8 eV off."}, "notes": ["Charges from +2 to −2 were calculated, in a supercell of 72 atoms whose images lie 10.0 Å apart. There, at one mean-value k-point, away from Γ, VASP relaxed 16 defect structures with PBEsol, and then, with r²SCAN, the best at each charge that the defect held. A relaxation stops, often at its first step in the second functional, once it is predicted to gain under 4 meV more in the first or 8 meV in the second, and that gain is counted. One that runs out of steps may have up to 50 meV left. The size correction (after Kumagai and Oba) uses a static permittivity of 12 to 32 by axis.", "Two or more of the vacancy's holes can bond the anions around it in many ways, and the search began from few of those. In our tests on cations' vacancies a wider one lowered some states by over 1 eV, and changed the stable charges of 25 of 38, mostly by adding a positive one low in the gap. So at the charges that hold that many holes the energy may be too high, and a stable charge or a level may be missing or wrong.", "The remaining notes are on the crystal's structure and ground state.", "The gap in r²SCAN is typically 20 to 30% too narrow, by our tests."], "caution": "Some of these results are doubtful; see the notes after them.", "structure": {"cell": {"a": 12.58, "b": 5.693, "c": 10.031, "beta": 115.74}, "sites": [["Ca", "4e", 0, 0.4382, 0.25], ["Te", "4a", 0, 0, 0], ["Te", "8f", 0.2161, 0.0881, 0.858], ["O", "8f", 0.0804, 0.2181, 0.6619], ["O", "8f", 0.0989, 0.2415, 0.118], ["O", "8f", 0.1047, 0.0917, 0.4078], ["O", "8f", 0.1842, 0.3954, 0.9104]], "relaxed_in": "r²SCAN", "starting_structure": "a measured one from the Crystallography Open Database"}, "values": {"host_band_gap_eV": 3.7, "stable_charges": [2, -2], "further_charges_may_be_stable": true, "transition_levels": [{"charges": "+2/-2", "above_valence_band_eV": 0.84, "below_conduction_band_eV": 2.86}], "formation_energy_with_fermi_level_at_valence_band_top_eV": {"+2": 2.41, "0": 4.55, "-2": 5.76}, "formation_energy_with_fermi_level_in_mid_gap_eV": 2.06, "growth_for_these_energies": {"favours_the_defect": "most", "chemical_potentials_from_elements_at_0_K_eV": {"Ca": -6.75}, "in_equilibrium_with": ["O₂ gas at 1000 K and 1 bar", "solid TeO₂ from the Materials Project"]}, "opposite_growth": {"chemical_potentials_from_elements_at_0_K_eV": {"Ca": -6.35}, "in_equilibrium_with": ["O₂ gas at 1000 K and 1 bar", "solid CaTe₂O₅ from the Materials Project"], "adds_to_formation_energy_eV": 0.4}}, "ground_state": {"method": "r²SCAN", "program": "our DFT code", "energy_above_hull_meV_per_atom": 0, "magnetic_order": "none"}, "notes_on_the_results": {"notes": ["Aligned by the mean electrostatic potential, HSE06's valence-band top lies 0.53 eV below r²SCAN's, and its conduction-band bottom 0.30 eV above r²SCAN's, whose gap is 2.87 eV with the supercell's settings. These values leave out spin–orbit coupling, which narrows the ground state's gap by 0.04 eV. Unless it is said below, a deep level stays put while those edges move, so its depth changes by that edge's shift.", "The level (+2/−2) is where those two charges cross, but the charge −1 may be stable between them, since its hole might trap itself in so polar a crystal, and no distortion that would trap it was calculated. Whatever that state's energy, the charges 0 and −2 cross 0.60 eV above the valence-band top and 3.09 eV below the conduction-band bottom. The charge of +2 may not be stable at all, since the state at a charge of −1 may lie lower.", "At a charge of +2, one O atom nearby moves 1.6 Å, and then has 1 O at 1.45 Å, while one other O atom moves 1.3 Å, and 5 atoms have between them formed 1 O–O bond of 1.45 Å and 2 O–Te bonds of 2.02 to 2.37 Å. At a charge of −2, its 8 nearest O (at first 2.37 to 2.53 Å away) move about 0.1 Å outwards.", "At a charge of 0 it or the atoms near it can rearrange, but the best such structure that was found misses being stable by 0.47 eV where it comes nearest: one O atom nearby moves 1.3 Å, and then has 1 O at 1.44 Å, and 4 atoms have between them formed 1 O–O bond of 1.44 Å and 1 O–Te bond of 2.28 Å.", "These further numbers aren't settled. A state at a charge of −1 isn't counted, since a carrier might trap itself more deeply. If it is counted, then by r²SCAN's own states, at +2, +1, 0, −1 and −2, (−1/−2) lies 1.81 eV inside the valence band, and (+2/−2) lies 0.84 eV above the valence-band top.", "With the Fermi level at the valence-band top, the formation energy is 4.41 eV at a charge of +1. By these runs that charge is never stable.", "O₂ is taken as no richer than at 1000 K and 1 bar, and all else is at 0 K. With the Fermi level less than 0.82 eV below the conduction-band bottom its energy is below zero, so it would form until it had pushed the Fermi level back.", "Only the nearest neighbours are listed, so longer bonds may be left out. HSE06 often makes so wide a gap too narrow, by a few tenths of an eV or, in the widest, by over 2 eV, so levels may lie further from one edge or both than is given, and one just inside the true gap may be missed. The edges' error also passes into the formation energies of charged states, and of those with a shallow or localised carrier.", "The remaining notes are on the crystal's structure and ground state.", "An estimate puts this formula's other structure higher. It rests on a stored DFT result in our DFT code's r²SCAN+rVV10, shifted by a fit to the scale of our DFT code's r²SCAN. Only the shift depends on a structure that a learned potential relaxed."]}, "run_times": {"this_property": ["Our DFT code, r²SCAN single point (24 atoms, 30 k-points): 16 s on 4 vCPUs (Intel Xeon).", "Our DFT code, HSE06 single point with band energies (24 atoms, 30 k-points, bands at 7 k-points): 4.0 min on 16 vCPUs (AMD EPYC).", "Our DFT code, r²SCAN single point with band energies (24 atoms, 60 k-points, bands at 4 k-points): 22 s on 4 vCPUs (AMD EPYC).", "Our DFT code, r²SCAN DFPT Γ-point phonons, permittivity and Born charges with their ground state (24 atoms, 30 k-points, further k-points of its own for the field's response): 2.4 min on 4 vCPUs (Intel Xeon 6975P-C).", "pydefect, finite-size charge corrections, 17 runs: 2 to 3 s each on 4 vCPUs, summing to 37 s.", "Its runs, timed or not, include those on the perfect crystal, and any on an element, but not those behind its hull of competing phases."]}}